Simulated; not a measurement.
{"material": "amorphous Ge₄₂Ti₂₇Nb₁₉Hf₁₂ oxide", "nominal_atomic_percent": {"Ge": 13.57, "Hf": 3.88, "Nb": 6.14, "O": 67.69, "Ti": 8.72}, "how_its_cells_were_made": "The learned potential PET-MAD-S 1.6 cooled 6 melts of about 100 atoms (starting temperature 3200 to 3900 K) at 71 to 86 K/ps, with its pressure corrected to DFT's, to 45% of their starting temperature, and then to 300 K in a few ps. VASP, in r²SCAN+rVV10 without spin, then relaxed each glass's atoms and volume at 0 K. Springs kept the hot anions from pairing. So fast a quench leaves more disorder than a real glass has, and the composition may really crystallise or unmix.", "cell": "Number 4 of 6. One cell's values scatter about the glass's.", "atoms_in_the_cell": {"Ge": 13, "Hf": 4, "Nb": 6, "O": 67, "Ti": 9}, "structure": {"method": "A learned potential's quench, last relaxed in r²SCAN+rVV10 by our DFT code.", "cubic_cell_side_angstrom": 11.139, "positions_angstrom": {"Ge": [[9.91, 8.49, 5.5], [0.95, 10.32, 6.16], [1.67, 9.9, 9.21], [4.55, 6.46, 2.72], [4.2, 1.5, 0.48], [0.36, 1.75, 5.21], [7.16, 2.12, 1.21], [4.72, 6.58, 7.92], [2.6, 1.67, 8.98], [1.73, 4.45, 6.26], [9.63, 1.67, 10.68], [4.42, 11.06, 6.64], [8.37, 1.62, 5.55]], "Hf": [[0.1, 6.09, 0.82], [9.56, 5.05, 5.79], [10.32, 3.16, 2.51], [3.08, 0.45, 3.36]], "Nb": [[2.31, 4.02, 3.09], [8.12, 5.35, 2.51], [3.56, 7.53, 10.83], [0.73, 8.99, 2.98], [0.03, 4.18, 8.71], [7.72, 7.42, 10.86]], "O": [[0.25, 9.07, 9.76], [1.96, 9.68, 7.5], [1.12, 5.43, 7.51], [7.99, 3.12, 2.41], [10.29, 1.74, 1.13], [1.64, 3.01, 8.5], [7.37, 5.9, 0.84], [3.67, 5.02, 2.25], [1.97, 6.86, 0.18], [10.49, 9.7, 6.6], [7.23, 0.33, 1.52], [1.93, 5.07, 4.58], [9.66, 0.02, 9.98], [6.09, 10.57, 6.83], [4.01, 0.96, 5.29], [3.63, 7.29, 3.92], [3.16, 3.53, 6.51], [1.41, 8.75, 5.08], [3.07, 9.12, 9.98], [9.59, 4.5, 3.83], [10.34, 2.65, 9.49], [3.4, 2.65, 3.74], [7.86, 6.81, 9.28], [9.85, 1.61, 4.53], [6.87, 9.01, 3.26], [9.82, 7.47, 0.23], [7.7, 5.77, 5.44], [5.82, 2.62, 6.57], [3.84, 9.65, 5.75], [4.93, 11.02, 3.06], [10.22, 9.25, 3.94], [0.23, 3.46, 5.99], [5.53, 8.12, 8.12], [0.69, 7.24, 2.47], [2.38, 9.81, 2.69], [0.66, 0.9, 6.75], [5.48, 2.53, 1.16], [2.88, 1.38, 1.61], [11.03, 9.79, 1.41], [8.19, 3.33, 5.85], [1.27, 0.17, 4.55], [4.11, 6.28, 9.55], [0.18, 5.23, 10.18], [3.66, 2.34, 10.2], [8.18, 9.25, 8.09], [9.66, 4.7, 7.77], [3.39, 6.81, 6.81], [8.15, 8.51, 5.62], [3.75, 0.69, 8.03], [0.85, 2.58, 3.62], [5.79, 5.29, 7.54], [4.86, 11.05, 0.17], [8.66, 6.91, 3.17], [6.02, 8.48, 10.73], [7.97, 2.26, 10.81], [5.34, 4.33, 4.83], [6.21, 6.16, 3.18], [5.79, 7.81, 5.58], [8.26, 9.39, 0.06], [9.66, 4.87, 1.37], [1.59, 0.42, 9.72], [10.37, 6.84, 5.68], [4.49, 7.49, 1.33], [0.89, 4.3, 1.81], [6.87, 0.01, 9.51], [7.25, 0.78, 4.51], [8.62, 0.89, 7.1]], "Ti": [[10.15, 9.36, 11.07], [4.44, 2.83, 5.46], [3.14, 8.04, 5.48], [6.66, 10.78, 3.21], [8.39, 10.93, 8.52], [7.06, 7.52, 4.38], [6.7, 8.85, 6.98], [6.46, 10.25, 10.99], [6.53, 4.36, 6.16]]}}, "density": {"method": "The volume that VASP's r²SCAN+rVV10 gave after the learned potential's quench.", "known_error": "It was 4% from the measured density (root mean square) in 45 oxide glasses and dense films.", "g_per_cm3": 4.47}, "thermal_conductivity": {"method": "Calculated by the harmonic theory of Allen and Feldman, in r²SCAN+rVV10 without spin, by our plane-wave PAW DFT code. That relaxed the cell's atoms again at its volume, to 0.003 eV/Å, and found its force constants by perturbation theory, at 500 eV and Γ. They were interpolated to 4×4×4 wavevectors, with the long-ranged forces of the Born charges. A mode's diffusivity sums its couplings to the others by the heat flux, and we gave that sum's delta function a Gaussian's standard deviation of 1.1 meV, which is four spacings of the lower half of the modes. The modes have Bose–Einstein statistics, and the structure is frozen at every temperature. Anharmonicity, the long free paths of sound waves, any electrons' heat and a film's interfaces are left out.", "known_error": "It usually reads low, and it failed its check on films. For about 55 bulk oxide glasses at room temperature, it gave a median 0.8 of the measured value, and 0.65 to 1.1 for eight in ten. About a quarter of those were measured as diffusivities, which we multiplied by our own heat capacities. For 19 oxide and nitride films the median was 0.8 too, but that range was 0.5 to 1.6, and it predicted the changes between one laboratory's films no better than assuming none. In–Zn and In–Ga–Zn oxides read 0.45 to 0.75, and no oxide of Hf or Zr could be checked. Other temperatures are nearly unchecked, and the cold values can be much lower still, as Si₃N₄'s was at 100 K.", "at_300_k_w_per_m_k": 0.71, "along_x_y_and_z_at_300_k_w_per_m_k": [0.686, 0.717, 0.728], "by_temperature_w_per_m_k": {"100 K": 0.392, "150 K": 0.517, "200 K": 0.602, "250 K": 0.664, "300 K": 0.71, "400 K": 0.772, "500 K": 0.809, "600 K": 0.832}}, "dielectric_response": {"method": "Perturbation theory in r²SCAN+rVV10 by our DFT code, on a shifted 2×2×2 mesh, with the ions' part from the harmonic modes at Γ. One soft mode can dominate that part in a cell.", "known_error": "These weren't themselves checked against measurements. In 356 oxide cells both constants were a median 2% above those of a method in VASP, whose static constant erred by about 25% against measured oxides. That one was 1.6 to 1.8 times too high for five of nine films with much La or Zr, and only 0.4 to 0.6 of the four highest measured constants, those of Nb₂O₅, SrTa₂O₆, LaLuO₃ and a bismuth borate.", "electronic_dielectric_constant": 3.69, "static_dielectric_constant": 12.0, "mean_born_charges_e": {"Ge": 3.83, "Hf": 5.32, "Nb": 5.34, "O": -2.12, "Ti": 4.36}}, "run_times": ["r²SCAN+rVV10 relaxation, perturbation theory with a field and Allen–Feldman sums in our DFT code (99 atoms): 654 s on 16 vCPUs (AMD EPYC)."]}